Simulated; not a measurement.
{"formula": "CeGd3S6", "space_group": "P2_1/m", "property": "magnetic ordering temperature, exchange couplings and magnons", "method": {"name": "r²SCAN linear response, with a classical Monte Carlo", "program": "The DFT code and UppASD 6.0.2", "known_error": "Our tests had too few crystals with such spins to give its error."}, "notes": ["These values belong to the calculated collinear order, which may well not be the real one, and another order would have others.", "The spins are turned slightly, with all the electrons free to relax, and the energy is mapped on E = −Σ J e·e over pairs of unit vectors, so a positive J favours parallel spins.", "The response is on a k-mesh of 36 points, with 412 empty bands and a smearing of 0.05 eV.", "The Curie–Weiss temperature is much rougher than an ordering temperature, and can have the wrong sign where couplings compete.", "The model leaves out the spins' dipolar energy, which matters where they order at a few kelvin.", "An element's sites are numbered as they come in the structure.", "The remaining notes are on the crystal's structure and ground state.", "r²SCAN leaves the 4f electron of trivalent Ce at the Fermi level, which can make an insulator a metal. A partly filled 4f shell has several states in r²SCAN, and a calculation can end in one that is up to 0.1 eV per atom above the lowest.", "Beside the open 4f shell of trivalent Ce, Eu or Yb, the gap in r²SCAN usually opens at the 4f levels, and was 4 to 8 times too narrow in our tests on five oxides.", "r²SCAN can choose the wrong magnetic order, or give one to a crystal that really has none."], "caution": "Some of these results are doubtful; see the notes after them.", "values": {"neel_temperature_K": null}, "structure": {"cell": {"a": 11.163, "b": 4.044, "c": 11.449, "beta": 108.5}, "sites": [["Ce", "2e", 0.0481, 0.25, 0.1923], ["Gd", "2e", 0.1612, 0.25, 0.5857], ["Gd", "2e", 0.4391, 0.25, 0.3321], ["Gd", "2e", 0.6803, 0.25, 0.0028], ["S", "2e", 0.116, 0.25, 0.962], ["S", "2e", 0.3966, 0.25, 0.56], ["S", "2e", 0.4773, 0.25, 0.1109], ["S", "2e", 0.7369, 0.25, 0.7735], ["S", "2e", 0.8064, 0.25, 0.2516], ["S", "2e", 0.9178, 0.25, 0.5951]], "relaxed_in": "r²SCAN", "starting_structure": "a guess, made by putting other elements into another crystal's structure, and relaxing or resizing it with learned potentials"}, "ground_state": {"method": "r²SCAN", "program": "dft", "energy_above_hull_meV_per_atom": 0, "magnetic_order": "antiferromagnetic", "kind_of_order_is_decided_in_this_method": false}, "notes_on_the_results": {"notes": ["Because of the f moments of Ce, none of the figures below is given as a value.", "In this calculation it is an insulator. Its spins are Ce 1.00, Gd1 6.98, Gd2 6.98 and Gd3 6.98 μB, as the DFT code shares out the whole cell's spin among its atoms, which gives them much of what they induce around them. Spin–orbit coupling is left out, and the functional describes the f moments of Ce badly, so what follows may be far from the truth.", "The chief couplings in meV, each with the first atom's number of such neighbours and how their spins lie: Ce–Gd3 +0.10 (1 at 3.99 Å, parallel); Ce–Ce −0.32 (2 at 4.04 Å, opposed); Gd2–Gd2 −0.29 (2 at 4.04 Å, opposed), −0.65 (2 at 4.17 Å, half opposed); Gd3–Gd3 −0.13 (2 at 4.04 Å, opposed); Gd1–Gd1 −0.75 (2 at 4.05 Å, half opposed), −0.37 (2 at 4.05 Å, opposed); Ce–Gd2 +0.13 (1 at 4.15 Å, parallel); Gd2–Gd3 −0.55 (2 at 4.16 Å, half opposed); Ce–Gd1 +0.12 (2 at 4.45 Å, half opposed). They are chosen by strength, number and nearness, and the strongest left out is Gd1–Gd2 +0.12 (1 at 4.88 Å, parallel).", "All of one atom's couplings add up to: Ce +1.56, Gd1 +0.86, Gd2 +0.73, Gd3 +0.24 meV. In such a sum each counts as positive where it favours this order. The model fades them out between 7 and 14 Å, and each sum is of the faded ones, though the chief couplings are given whole. Couplings that aren't listed change these sums markedly. Pairs that the crystal's symmetry relates have different couplings in this order, which no Heisenberg model on a rigid lattice would give. The couplings are therefore averaged, and then add up to: Ce +1.53, Gd1 +1.15, Gd2 +1.04, Gd3 +0.51 meV. In the model, parallel spins lie 1.4 meV per spin above this order, with the structure held.", "Cooled in UppASD, the model ends in a spiral or canted state, 0.10 meV per spin below this order. That gain is 16.4% of the cooled state's energy. In that state the Gd2–Gd3 pairs at 4.16 Å that are parallel in this order have a mean cosine of −0.75, and the Gd2–Gd2 pairs at 4.17 Å that are parallel in this order have a mean cosine of −0.74. That is for the averaged couplings. With those that were calculated, a small turn lowers this order's energy markedly, so a canted state or another order may lie lower.", "In a classical Monte Carlo (UppASD) the cooled state orders at 1.1 K, against 5.7 K in mean field. That state isn't the collinear order that was calculated. Couplings from small turns may not hold so far from the calculated order, so they suggest only that turning some spins would lower it. Many other orders have almost the same energy, and the order in which the simulated sample began may only be frozen in, so the Monte Carlo's figure is an upper bound. The Curie–Weiss temperature is −8.0 K for these classical spins.", "In our tests this response put near neighbours' couplings up to about 4 meV too far in favour of the order that it started from. With couplings as weak as these, that can decide whether the order is stable, and raise its temperature and its magnons' energies and speeds.", "With the same couplings, quantum spins that all had one S would have mean-field and Curie–Weiss temperatures (S + 1)/S times as large as these classical ones. But the model's moments differ in size, and if the real spins do too, no such factor holds.", "The remaining notes are on the crystal's structure and ground state.", "The magnetic order is undecided, since the lowest states are too close to rank with confidence."]}, "run_times": {"this_property": ["r²SCAN single point (40 atoms, 18 k-points, spin-polarised, light settings): 66 s on 16 vCPUs (Intel Xeon).", "r²SCAN single point with exchange couplings (40 atoms, 36 k-points, spin-polarised): 62 min on 32 vCPUs (Intel Xeon).", "UppASD, classical Heisenberg Monte Carlo temperature scan with the model's ground state (16 spins and 1,480 couplings per cell, supercells of some thousands of spins): 35 s on 16 vCPUs (Intel Xeon).", "Together these used 34 vCPU-hours."]}}